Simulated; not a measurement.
{"formula": "Y4Te3S4", "space_group": "C2/m", "property": "refractive index and optical absorption", "method": {"name": "r²SCAN+rVV10 by independent particles, moved to HSE06's gap, without excitons, local fields, phonons or spin–orbit coupling", "program": "dft", "known_error": "In our tests on 54 crystals with direct gaps over 1.2 eV, it missed the refractive index measured below the gap by 3% on average, while Abbe numbers were about a quarter too high, and absorption near the edge was often only half the measured."}, "notes": ["Local fields, which are strong in a molecule or a molecular ion, would lower the index most along its bonds, and can halve the birefringence. If p, d or f levels of Te form a band edge, spin–orbit coupling mixes them, which can shrink the spread between polarisations.", "The onsets share the error of HSE06's gap. In our tests on 150 semiconductors to which it gave 1 to 4 eV, HSE06 missed the measured gap by 0.3 eV on average, and was up to about 1 eV too narrow in ionic ones.", "Coordinates of k are in the reciprocal axes of the conventional cell.", "The remaining notes are on the crystal's structure and ground state.", "The gap in r²SCAN+rVV10 is typically 20 to 30% too narrow, by our tests."], "caution": "Some of these results are doubtful; see the notes after them.", "structure": {"cell": {"a": 6.714, "b": 13.805, "c": 6.7, "beta": 103.14}, "sites": [["Y", "8j", 0.2397, 0.3392, 0.7442], ["Te", "2a", 0, 0, 0], ["Te", "4i", 0.3674, 0, 0.6345], ["S", "4g", 0, 0.2826, 0], ["S", "4h", 0, 0.2115, 0.5]], "relaxed_in": "r²SCAN+rVV10", "starting_structure": "a calculated one, made by putting other elements into a structure from the Materials Project or the Crystallography Open Database and relaxing it with the learned potential PET-OMat"}, "values": {"refractive_index_at_long_wavelengths": 2.76, "electronic_permittivity": 7.61, "refractive_index_at_589_nm": 3.38, "refractive_index_at_589_nm_by_polarisation": {"along b": 2.83, "at 50° from a": 2.95, "at 37° from c": 4.2}, "birefringence_at_long_wavelengths": 0.4, "birefringence_at_589_nm": 1.366, "abbe_number": null, "onset_of_direct_absorption_at_1_per_μm_eV": 2.1, "onset_above_band_gap_eV": 0.02, "onset_of_direct_absorption_at_10_per_μm_eV": 2.26, "direct_absorption_at_589_nm_per_μm": 1.1, "efficiency_of_an_ideal_solar_cell_0.5_μm_thick_by_direct_absorption_percent": 20.1}, "ground_state": {"method": "r²SCAN+rVV10", "program": "dft", "energy_above_hull_meV_per_atom": 0, "magnetic_order": "none"}, "notes_on_the_results": {"notes": ["Every transition is moved up by 0.42 eV, which makes the least direct gap 2.10 eV, as in HSE06. The band gap in HSE06 is 2.08 eV, and without phonons nothing is absorbed between the two.", "The transition across r²SCAN+rVV10's least direct gap, at the zone-boundary point k = (0, 0, 0.5), is allowed: its Kane energy 2|p|²/m is 1.97 eV, as a mean over polarisations.", "Some polarisation reaches 1 per μm at 2.10 eV, and at 2.49 eV all of them do, a spread of 0.39 eV. The first polarisation lies at 28° from c and the last along b, 90° apart.", "Up to 9 eV, the mean ε₂, smoothed, has peaks of 5.6 at 2.9 eV and 9.7 at 4.9 eV.", "Light of 589 nm lies above the direct gap, so the index there is the real part of a complex one, which we haven't tested and which can change fast with the wavelength. The mean index rises by 0.1135 from 656 to 486 nm, for an Abbe number of 21.1, which doesn't count, since the crystal absorbs at or near those wavelengths.", "Sunlight (AM1.5G) offers 12.9 mA/cm² above the band gap of 2.08 eV, of which a film 500 nm thick on a mirror, with no reflection at its front, absorbs 12.2. With only the radiative loss of a perfect absorber with that gap, a film's efficiency would be 20.1%.", "Spin–orbit coupling, which is left out, narrows the least direct gap by 0.07 eV, and may move the onsets by as much."]}, "run_times": {"this_property": ["HSE06 single point with band energies (11 atoms, 36 k-points, bands at 5 k-points): 26 s on 16 vCPUs (AMD EPYC).", "r²SCAN+rVV10 single point with independent-particle optics, 2 runs (11 atoms, 60 k-points): 32 s (1 k-point for the optics, 41 empty bands) and 13 min (75 empty bands) on 4 vCPUs (AMD EPYC).", "Together these used 63 vCPU-minutes."]}}